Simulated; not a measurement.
{"film": "amorphous In–Ga–Zn oxide (In:Ga:Zn = 3:2:1)", "defect": "one added H", "series": "Added H atoms in amorphous In–Ga–Zn oxide (In:Ga:Zn = 3:2:1), from site to site", "method": "Plane-wave PAW DFT in our DFT code, at the one k-point (¼, ¼, ¼) and at the film's own fixed lattice. r²SCAN found the structures, with the middle of a smooth cutoff at 330 eV in the searches and then at 540 eV. HSE06, DD-PBE0 and HISS are single points at those structures, at 510 eV. DD-PBE0 has 1/ε∞ = 0.267 of exact exchange, by the film's calculated ε∞, and HISS is a double range-separated hybrid. An even number of electrons was relaxed without spin, and then tested for a lower magnetic state in r²SCAN, but in the hybrids only at saddles with a narrow gap. \"HSE06, relaxed\" is no single point, but has each structure converged again in HSE06. At each charge DFT relaxed starting structures about the site, and for a full shell that stayed there a learned potential proposed more. The lowest form at the site was taken, which needn't be the lowest in the cell. Where hops were searched, it then settled, step by step, into any lower minimum that it reaches with its electrons kept, either over less than 0.2 eV or, if that minimum is no hop away, by a way no higher than its lowest hop. Values are for the settled form unless they say otherwise. H was searched throughout one sphere, of radius 3.5 Å about an O, so its forms lie at different places. At +1 it's a hydroxyl. At −1 it was searched as H⁻ on metal, and separately as a hydroxyl beside two electrons that metals trap within 4.2 Å of the H, and a level takes the lower of those in each method unless it says otherwise. That second search mostly began by drawing two metals together as the O between them made way. It had no learned potential, hops or settling, so how fast its form arises is unknown, and charge 0 wasn't started from it. A hop moves an O or H by over 1.5 Å to another site, or changes what an H is bonded to. It keeps any trapped electrons at every minimum and saddle on its way, and in r²SCAN has a barrier back of at least 0.15 eV. Its barrier is r²SCAN's highest saddle over the start, with no zero-point energy or correction for images. Where it has several, those within 0.1 eV of that one were tested too, and some lower ones, as where its prefactor is large. Its rate adds the waiting time over any of them that lengthens the wait by a quarter or more in some method. An untested one may still be the slowest. A rate is along that one way, and counts no time in any minimum but the start. A hop's end may fall further. A single hop may be undone, so these aren't the activation energies of diffusion. Climbing-image nudged elastic bands (NEBs) ran towards the likeliest neighbouring minima. A saddle was sought at each hump, and any that converged was relaxed down both sides, until saddles, or NEBs with no hump, joined the two ends, or a few rounds had run. The lowest hops found are given, with each sort of end in turn. Rates are from harmonic transition-state theory with quantum modes and no thermal expansion, times Skodje and Truhlar's tunnelling factor for a parabolic barrier. A prefactor is one saddle's rate divided by exp(−barrier/kT), so it includes the zero-point energy, which the barrier leaves out. Every method's rate has r²SCAN's prefactor, in which any other mode within 15 cm⁻¹ of zero counts as 15. The modes are the whole cell's, at the lower cutoff. Structures and charges are r²SCAN's. In, Ga and Zn count as bonded to O within 2.65, 2.35 and 2.5 Å, and to H within 2.45, 2.2 and 2.25. A bond to O is broken or made if it passes that by 0.15 Å on both sides. Coordinates are in Å from the O, the vacant site, the H or the middle of two H.", "film's_making": "The film is modelled by 8 cubic, periodic and stoichiometric cells of 174 atoms, with no surface and no hydrogen of their own. A learned potential cooled each from a melt, at 10 K/ps from 1,900 to 700 K, at no pressure. r²SCAN relaxed the cells to zero pressure, though a cube keeps a shear stress of about 1 GPa, and aged them: it put a vacancy (neutral, and +2) or a proton at each O, or a hydride beside each metal atom, relaxed, undid that and relaxed again, and kept any form that was over 0.04 eV lower with no O–O or metal–metal bond. A wider search can still find lower ones. A sputtered or ALD film isn't made so, and its structure may differ.", "known_errors": "At 34 sites r²SCAN's search was repeated with twice the effort and another seed. Of their 50 lowest barriers, 37 stayed within 0.05 eV. The rest moved by a median of 24%, and three several-fold, mostly as the defect began in another form. At the full cutoff and with opposite finite differences, 12 hops' r²SCAN prefactors moved by 0.08 of a decade (root mean square; 20%), but the harmonic approximation itself wasn't tested. Converged again in cells eight times as large, in r²SCAN at the lower cutoff, 61 barriers moved by 0.10 eV (root mean square; 12% of their mean), and most where the defect rearranges the film widely. Nine more had saddles whose filled level lay over r²SCAN's conduction edge or within 0.3 eV of it, and at least four of those ionised. Even with their electrons kept at the defect, the nine fell by 25% on average (17% in HSE06 at those structures), and two by over 75%. At the same structures, 31 r²SCAN barriers differed in VASP by 0.05 eV (root mean square; 6%). Against the RPA at the same structures, 36 barriers of defects with H were on average 12% lower in r²SCAN, and 7 to 8% in HSE06 and DD-PBE0, while HISS's scattered by 12%. For 24 of bare vacancies, the root mean square difference was 5% in HSE06 and DD-PBE0, 10% in r²SCAN and 14% in HISS. ", "lab_check": "We found no measurement of single hops in a film, or of H⁻'s, so only H⁺'s long-range diffusion was tested. For H⁺ in crystalline In₂O₃, HSE06's diffusivity at 450 °C was 6 times the measured one, within our bar of 30 times, but its activation energy was 44% (0.21 eV) too high, which misses our bar of 25%. In amorphous InGaZnO₄, HSE06's diffusivity (a geometric mean of eight cells) was off from four measured ones by a factor of 12 (from the logarithms' root mean square), within the bar of 30, being about 12 times too low at 100 °C and 19 times too high at 400. Its activation energy was 54% (0.44 eV) over the slope through those four, which misses the bar of 25%, and the other methods' were 46 to 68% over. The search was widened after the first comparison, in which HSE06 had a factor of 14 and 61%. The four are from one study, by way of a later paper's figure, of films rich in H whose ratio we took to be 1:1:1, and don't lie on one line: deuterium's slope up to 200 °C is 0.89 eV, and H's from 300 °C is 1.29. In crystalline ZnO, where we set no bar as measured slopes disagree, HSE06's diffusivity at 300 °C was about 85 times two measured ones, which traps may lower. Models of films' anneals and transistors' drift that were built on like calculations have missed their tests against measurements.", "cell": {"atoms": "In36 Ga24 Zn12 O102", "side_Å": 13.03, "film's_density_g/cm³": 6.15}, "site": "cell 4, site 78, an O that was chosen at random, apart from its cell's others", "charges": [{"charge": "+1", "start": {"hydrogen_is": "a hydroxyl", "hydrogen": [{"nearest_O_Å": 0.985, "next_O_Å": 1.85, "between_those_O_Å": 2.79, "nearest_O's_metals": "Zn at 2.03 Å (3 O), In at 2.23 Å (6 O)", "Bader_charge_e": 0.6}]}, "search": "14 relaxations at neighbouring places, 34 NEBs and 39 saddles", "hops": [{"hop": "the proton moves to another O", "saddles_on_the_way": 1, "H_moves_Å": [0.86], "film's_change": {"furthest_move": "Ga by 0.80 Å", "move_over_0.5_Å": "1 Ga", "bonds_broken": "1 Ga–O", "bonds_made": "1 Ga–O"}, "saddle": {"its_unstable_mode_moves_most": "O", "hydrogen": [{"nearest_O_Å": 1.064, "next_O_Å": 1.51, "between_those_O_Å": 2.57, "nearest_O's_metals": "Ga at 1.95 Å (4 O), Zn at 2.05 Å (5 O), In at 2.34 Å (6 O)", "Bader_charge_e": 0.63}], "moving_O's_metals": "Zn at 1.93 Å (3 O), In at 2.12 Å (6 O)", "atoms_within_3.5_Å_of_the_moving_O_xyz": "O 0.00 0.00 0.00; H -0.40 1.16 -0.88; Zn -1.17 0.49 1.46; In 2.04 0.57 0.14; O -0.56 1.97 -1.56; Ga 1.19 -2.39 0.38; O 1.56 1.21 2.14; O -0.92 2.38 1.58; O 2.57 -1.35 0.98; O 2.44 -0.31 -1.86; O 0.63 -2.72 -1.33; O -0.09 -2.67 1.63; In -2.06 -2.44 0.92; Ga 1.36 -1.72 -2.63; Ga 0.79 3.06 1.38; O -2.38 -0.74 2.39", "imaginary_wavenumber_cm⁻¹": 116}, "end": {"hydrogen_is": "a hydroxyl", "hydrogen": [{"nearest_O_Å": 0.988, "next_O_Å": 1.85, "between_those_O_Å": 2.82, "nearest_O's_metals": "Ga at 1.97 Å (4 O), Zn at 2.08 Å (5 O), In at 2.41 Å (6 O)", "Bader_charge_e": 0.62}]}, "end_over_the_start_eV": {"r²SCAN": 0.11, "HSE06": 0.09, "DD-PBE0": 0.09, "HISS": 0.04, "HSE06, relaxed": 0.11}, "barrier_eV": {"r²SCAN": 0.46, "HSE06": 0.48, "DD-PBE0": 0.49, "HISS": 0.54, "HSE06, relaxed": 0.5}, "barrier's_range_across_methods": {"eV": 0.08, "percent_of_their_mean": 16}, "zero-point_change_eV": -0.06, "rates": {"100 °C": {"prefactor_THz": 8.5, "log10_of_the_rate_per_second": {"r²SCAN": 6.7, "HSE06": 6.5, "DD-PBE0": 6.4, "HISS": 5.6, "HSE06, relaxed": 6.2}, "range_in_decades": 1.1, "H's_rate_over_D's": 1.6}, "250 °C": {"prefactor_THz": 5.1, "log10_of_the_rate_per_second": {"r²SCAN": 8.3, "HSE06": 8.1, "DD-PBE0": 8.0, "HISS": 7.5, "HSE06, relaxed": 7.9}, "range_in_decades": 0.8, "H's_rate_over_D's": 1.4}, "400 °C": {"prefactor_THz": 3.8, "log10_of_the_rate_per_second": {"r²SCAN": 9.1, "HSE06": 9.0, "DD-PBE0": 8.9, "HISS": 8.5, "HSE06, relaxed": 8.8}, "range_in_decades": 0.6, "H's_rate_over_D's": 1.3}}}, {"hop": "the proton moves to another O", "saddles_on_the_way": 3, "H_moves_Å": [4.06], "film's_change": {"furthest_move": "Zn by 1.51 Å", "move_over_0.5_Å": "2 Zn", "bonds_broken": "2 Zn–O", "bonds_made": "1 In–O, 1 Ga–O and 3 Zn–O"}, "saddle": {"its_unstable_mode_moves_most": "H", "hydrogen": [{"nearest_O_Å": 1.02, "next_O_Å": 1.61, "between_those_O_Å": 2.49, "nearest_O's_metals": "Ga at 1.85 Å (4 O), In at 2.11 Å (5 O)", "Bader_charge_e": 0.61}], "atoms_within_3.5_Å_of_the_moving_H_xyz": "H 0.00 0.00 0.00; O -0.03 -0.98 0.28; O 0.26 0.92 -1.30; Ga 1.38 -1.28 -0.87; In -2.03 -1.17 -0.36; O -2.46 0.23 1.23; Zn -1.05 2.27 -1.20; O 2.78 -0.21 -0.31; Zn 1.02 1.41 2.42; In 2.19 1.71 -1.16; O 1.75 2.33 0.83; O 1.81 -0.35 2.61; O 0.92 -1.67 -2.59", "imaginary_wavenumber_cm⁻¹": 134}, "end": {"hydrogen_is": "a hydroxyl", "hydrogen": [{"nearest_O_Å": 0.986, "next_O_Å": 1.86, "between_those_O_Å": 2.74, "nearest_O's_metals": "Ga at 1.87 Å (5 O), In at 2.18 Å (5 O)", "Bader_charge_e": 0.62}]}, "end_over_the_start_eV": {"r²SCAN": 0.55, "HSE06": 0.52, "DD-PBE0": 0.52, "HISS": 0.54, "HSE06, relaxed": 0.54}, "barrier_eV": {"r²SCAN": 1.02, "HSE06": 0.97, "DD-PBE0": 0.97, "HISS": 0.98, "HSE06, relaxed": 1.01}, "barrier's_range_across_methods": {"eV": 0.05, "percent_of_their_mean": 5}, "zero-point_change_eV": 0.0, "rates": {"100 °C": {"prefactor_THz": 1.4, "log10_of_the_rate_per_second": {"r²SCAN": -1.7, "HSE06": -1.0, "DD-PBE0": -1.0, "HISS": -1.1, "HSE06, relaxed": -1.4}, "range_in_decades": 0.7, "H's_rate_over_D's": 1.3}, "250 °C": {"prefactor_THz": 1.2, "log10_of_the_rate_per_second": {"r²SCAN": 2.2, "HSE06": 2.7, "DD-PBE0": 2.7, "HISS": 2.7, "HSE06, relaxed": 2.4}, "range_in_decades": 0.5, "H's_rate_over_D's": 1.2}, "400 °C": {"prefactor_THz": 1.1, "log10_of_the_rate_per_second": {"r²SCAN": 4.4, "HSE06": 4.8, "DD-PBE0": 4.8, "HISS": 4.7, "HSE06, relaxed": 4.5}, "range_in_decades": 0.4, "H's_rate_over_D's": 1.2}}}, {"hop": "the proton moves to another O", "saddles_on_the_way": 2, "H_moves_Å": [1.89], "film's_change": {"furthest_move": "Zn by 1.63 Å", "move_over_0.5_Å": "2 Zn, 2 Ga and 1 O", "bonds_broken": "1 Ga–O and 2 Zn–O", "bonds_made": "2 Ga–O and 3 Zn–O"}, "saddle": {"its_unstable_mode_moves_most": "H", "hydrogen": [{"nearest_O_Å": 1.242, "next_O_Å": 1.25, "between_those_O_Å": 2.49, "nearest_O's_metals": "Ga at 1.93 Å (4 O), Zn at 1.99 Å (4 O), In at 2.30 Å (6 O)", "Bader_charge_e": 0.61}], "atoms_within_3.5_Å_of_the_moving_H_xyz": "H 0.00 0.00 0.00; O -0.07 0.04 1.24; O 0.19 -0.11 -1.24; Ga 1.46 -1.67 -0.82; O 2.42 -0.09 -0.21; Zn -1.52 1.22 -1.63; O -0.97 2.37 -0.04; Ga 1.72 0.91 -1.69; O 0.39 -2.55 0.33; Ga 0.52 -1.67 1.93; Zn -1.47 1.38 1.68; In 2.01 0.87 1.75; O -3.09 0.17 -1.22", "imaginary_wavenumber_cm⁻¹": 1026}, "end": {"hydrogen_is": "a hydroxyl", "hydrogen": [{"nearest_O_Å": 0.988, "next_O_Å": 1.99, "between_those_O_Å": 2.93, "nearest_O's_metals": "Ga at 1.92 Å (4 O), Ga at 2.08 Å (5 O)", "Bader_charge_e": 0.61}]}, "end_over_the_start_eV": {"r²SCAN": 0.78, "HSE06": 0.65, "DD-PBE0": 0.64, "HISS": 0.48, "HSE06, relaxed": 0.68}, "barrier_eV": {"r²SCAN": 1.05, "HSE06": 0.94, "DD-PBE0": 0.93, "HISS": 0.83, "HSE06, relaxed": 0.96}, "barrier's_range_across_methods": {"eV": 0.22, "percent_of_their_mean": 23}, "zero-point_change_eV": -0.06, "rates": {"100 °C": {"prefactor_THz": 16.0, "log10_of_the_rate_per_second": {"r²SCAN": -1.0, "HSE06": 0.5, "DD-PBE0": 0.6, "HISS": 2.0, "HSE06, relaxed": 0.2}, "range_in_decades": 3.0, "H's_rate_over_D's": 4.9}, "250 °C": {"prefactor_THz": 5.7, "log10_of_the_rate_per_second": {"r²SCAN": 2.6, "HSE06": 3.7, "DD-PBE0": 3.8, "HISS": 4.8, "HSE06, relaxed": 3.5}, "range_in_decades": 2.1, "H's_rate_over_D's": 3.0}, "400 °C": {"prefactor_THz": 3.4, "log10_of_the_rate_per_second": {"r²SCAN": 4.7, "HSE06": 5.5, "DD-PBE0": 5.5, "HISS": 6.3, "HSE06, relaxed": 5.3}, "range_in_decades": 1.7, "H's_rate_over_D's": 2.4}}}]}, {"charge": "−1", "start": {"hydrogen_is": "H on metal", "hydrogen": [{"nearest_O_Å": 2.163, "its_metals": "In at 1.79 Å (5 O), Ga at 1.97 Å (4 O), Zn at 2.00 Å (4 O)", "Bader_charge_e": -0.45}]}, "search": "22 relaxations at neighbouring places, 18 NEBs and 26 saddles", "ionising": "It can give electrons to the conduction band, as it becomes a hydroxyl. In r²SCAN the lowest such way found has its top 1.03 eV over the start. That is only an upper bound, and has no rate, since the band lies well over its true edge at this k-point.", "hops": [{"hop": "from H on metal to a hydroxyl", "saddles_on_the_way": 1, "H_moves_Å": [1.32], "film's_change": {"furthest_move": "O by 1.03 Å", "move_over_0.5_Å": "2 O and 1 Ga", "bonds_broken": "1 In–O and 3 Ga–O", "bonds_made": "1 Ga–O"}, "saddle": {"its_unstable_mode_moves_most": "H", "hydrogen": [{"nearest_O_Å": 1.42, "next_O_Å": 2.72, "between_those_O_Å": 3.1, "nearest_O's_metals": "Zn at 1.96 Å (4 O), Zn at 2.01 Å (4 O), In at 2.17 Å (6 O)", "its_metals": "Ga at 1.81 Å (3 O), In at 2.07 Å (5 O)", "Bader_charge_e": -0.11}], "atoms_within_3.5_Å_of_the_moving_H_xyz": "H 0.00 0.00 0.00; O -1.41 -0.13 -0.11; Ga 0.76 -1.60 0.37; In 1.87 0.87 0.04; Zn -1.32 0.64 -1.97; Zn -2.16 1.14 1.18; O 0.37 -2.38 -1.27; O 1.17 1.47 2.04; O -0.40 -2.27 1.59; O -0.87 2.45 -1.38; O 2.43 -1.28 1.09; O 2.15 0.12 -2.05; In -2.38 -1.86 0.77; Ga 1.15 -1.40 -2.58; O -0.05 -0.11 -3.38; O -1.30 2.77 1.66", "imaginary_wavenumber_cm⁻¹": 1102}, "end": {"hydrogen_is": "a hydroxyl", "hydrogen": [{"nearest_O_Å": 0.982, "next_O_Å": 2.69, "between_those_O_Å": 2.95, "nearest_O's_metals": "Zn at 2.03 Å (4 O), Zn at 2.13 Å (4 O), In at 2.24 Å (6 O)", "Bader_charge_e": 0.5}], "trapped_electrons": {"of_the_highest_filled_level": "In with 4 O has 15% (and gains 0.58 e), Ga with 3 O has 14% (and gains 0.54 e)", "closest_of_those_metals": "In–Ga at 2.61 Å, against 2.86 in the perfect film"}}, "end_over_the_start_eV": {"r²SCAN": 0.12, "HSE06": 0.11, "DD-PBE0": 0.12, "HISS": 0.25, "HSE06, relaxed": 0.12}, "barrier_eV": {"r²SCAN": 0.81, "HSE06": 0.9, "DD-PBE0": 0.93, "HISS": 1.09, "HSE06, relaxed": 0.91}, "barrier's_range_across_methods": {"eV": 0.28, "percent_of_their_mean": 31}, "zero-point_change_eV": -0.09, "rates": {"100 °C": {"prefactor_THz": 430.0, "log10_of_the_rate_per_second": {"HSE06": 2.4, "DD-PBE0": 2.1, "HISS": -0.1, "HSE06, relaxed": 2.3}, "range_in_decades": 2.6, "H's_rate_over_D's": 3.1}, "250 °C": {"prefactor_THz": 160.0, "log10_of_the_rate_per_second": {"HSE06": 5.5, "DD-PBE0": 5.3, "HISS": 3.7, "HSE06, relaxed": 5.4}, "range_in_decades": 1.8, "H's_rate_over_D's": 2.0}, "400 °C": {"prefactor_THz": 110.0, "log10_of_the_rate_per_second": {"HSE06": 7.3, "DD-PBE0": 7.1, "HISS": 5.9, "HSE06, relaxed": 7.2}, "range_in_decades": 1.4, "H's_rate_over_D's": 1.7}}, "notes": ["At the saddle, in r²SCAN, the highest filled level lies over the conduction edge or within 0.3 eV of it, so in a larger cell the band may take its electrons.", "At the end, in r²SCAN, the highest filled level lies over the conduction edge or within 0.3 eV of it, so in a larger cell the band may take its electrons."]}, {"hop": "H moves among the metals", "saddles_on_the_way": 2, "H_moves_Å": [3.63], "film's_change": {"furthest_move": "Zn by 1.58 Å", "move_over_0.5_Å": "4 Zn and 4 O", "bonds_broken": "2 In–O, 1 Ga–O and 3 Zn–O", "bonds_made": "2 In–O, 1 Ga–O and 5 Zn–O"}, "saddle": {"its_unstable_mode_moves_most": "H", "hydrogen": [{"nearest_O_Å": 2.215, "its_metals": "Ga at 1.73 Å (4 O), In at 2.01 Å (6 O), In at 2.17 Å (6 O)", "Bader_charge_e": -0.48}], "atoms_within_3.5_Å_of_the_moving_H_xyz": "H 0.00 0.00 0.00; Ga -0.21 -0.88 -1.47; In -0.03 -0.95 1.77; In -1.16 1.84 0.01; O -0.78 0.83 -1.90; O 0.35 -2.23 -0.09; O 0.13 1.23 1.91; O -2.87 0.44 0.22; O 2.10 -1.06 1.72; O -1.72 -2.09 -1.69; O -2.02 -1.86 1.68; O 2.75 1.72 0.22; O 0.47 3.15 -1.01; In 2.06 1.99 -1.75; O 0.67 -1.29 -3.13", "imaginary_wavenumber_cm⁻¹": 212}, "end": {"hydrogen_is": "H on metal", "hydrogen": [{"nearest_O_Å": 2.473, "its_metals": "Ga at 1.67 Å (4 O), In at 1.97 Å (5 O)", "Bader_charge_e": -0.47}]}, "end_over_the_start_eV": {"r²SCAN": 0.28, "HSE06": 0.51, "DD-PBE0": 0.53, "HISS": 0.79, "HSE06, relaxed": 0.37}, "barrier_eV": {"r²SCAN": 1.12, "HSE06": 1.33, "DD-PBE0": 1.35, "HISS": 1.58, "HSE06, relaxed": 1.34}, "barrier's_range_across_methods": {"eV": 0.46, "percent_of_their_mean": 34}, "zero-point_change_eV": -0.11, "rates": {"100 °C": {"prefactor_THz": 340.0, "log10_of_the_rate_per_second": {"r²SCAN": -0.6, "HSE06": -3.4, "DD-PBE0": -3.7, "HISS": -6.8, "HSE06, relaxed": -3.5}, "range_in_decades": 6.2, "H's_rate_over_D's": 1.2}, "250 °C": {"prefactor_THz": 220.0, "log10_of_the_rate_per_second": {"r²SCAN": 3.5, "HSE06": 1.5, "DD-PBE0": 1.3, "HISS": -0.9, "HSE06, relaxed": 1.4}, "range_in_decades": 4.4, "H's_rate_over_D's": 1.2}, "400 °C": {"prefactor_THz": 180.0, "log10_of_the_rate_per_second": {"r²SCAN": 5.8, "HSE06": 4.3, "DD-PBE0": 4.1, "HISS": 2.4, "HSE06, relaxed": 4.2}, "range_in_decades": 3.4, "H's_rate_over_D's": 1.2}}}]}], "note_on_the_runs": "A run of rough relaxations has up to four, with the time of all and the steps of the longest.", "run_times": ["rough r²SCAN relaxations of a search, in our DFT code, 10 runs (175 atoms): 159 to 469 s each on 8 vCPUs (AMD EPYC).", "rough r²SCAN bands, with their saddles and descents, in our DFT code, 52 runs (175 atoms): 127 to 2,418 s each on 8 vCPUs (AMD EPYC).", "r²SCAN saddle search and single point, in our DFT code, 6 runs (175 atoms): 222 to 309 s each on 8 vCPUs (AMD EPYC).", "single points in HSE06, DD-PBE0, HISS, with the search for lower states, in our DFT code, 10 runs (175 atoms): 38 to 94 s each on one H200.", "HSE06 saddle search and single point, in our DFT code, 5 runs (175 atoms): 28 to 37 s each on one H200.", "r²SCAN relaxation and single point, in our DFT code, 5 runs (175 atoms): 243 to 450 s each on 8 vCPUs (AMD EPYC, Intel Xeon).", "HSE06 relaxation and single point, in our DFT code, 5 runs (175 atoms): 21 to 25 s each on one H200.", "the whole cell's rough r²SCAN force constants, by finite differences, in our DFT code, 7 runs (175 atoms): 188 to 219 s each on one H200."]}